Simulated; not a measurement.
{"formula": "NiTiMoO6", "space_group": "P4_2nm", "property": "infrared spectrum", "method": {"name": "r²SCAN+U (U = 2.4 eV on Ni, 1.4 eV on Ti and 2.7 eV on Mo), from the harmonic vibrations at Γ and the Born charges, with those charges from Berry phases, and with the electronic permittivity in HSE06", "program": "dft", "known_error": "In our tests of r²SCAN on 200 measured infrared and Raman lines of 41 crystals, half of the frequencies were within 1.6% and nine in ten within 7%, soft ones worst, but no intensity was compared with a measurement; none of those tests was on a magnet."}, "notes": ["In our tests HSE06's electronic permittivity was 5% below the measured one in MnO, and 7 to 25% below PBEsol+U's in four oxides.", "By symmetry, the optical modes are 3B1 + 9B2, seen in Raman spectra alone; 8A1 + 14E, seen in both Raman and infrared spectra; and 3A2, seen in neither.", "Only a few kinds of bond are examined in naming a mode's motion, so it may also stretch others.", "The magnetic order has less symmetry than the atoms, and the modes are averaged over its domains, so any splitting that it causes is left out.", "The lines are at their harmonic, transverse frequencies, and a negative one is imaginary. Stability away from Γ wasn't calculated. Intensities are areas, averaged over directions and for a mole of the formula as it's written. A relative one has the largest as 100, and is null where symmetry forbids the line. Brackets give the direction of the field that is absorbed. Only the main shares of the kinetic energy are given.", "The remaining notes are on the crystal's structure and ground state.", "In our tests on oxides of divalent Mn or Ni, the gap in r²SCAN with a U was mostly too narrow, by up to 1.8 eV.", "r²SCAN+U can choose the wrong magnetic order, or give one to a crystal that really has none."], "caution": "Some of these results are doubtful; see the notes after them.", "values": {"infrared_active_lines": 22, "strongest_line_cm-1": null, "as_calculated_for_the_unstable_structure": {"strongest_line_cm-1": 236, "its_intensity_km_per_mol": 5757, "total_intensity_km_per_mol": 19763, "highest_polar_longitudinal_frequency_cm-1": 847, "lines": [{"frequency_cm-1": -141, "symmetry": "E (⊥ c)", "relative_intensity": 1, "raman_active": true, "kinetic_energy": "Ti 47%, Mo 47%"}, {"frequency_cm-1": 134, "symmetry": "B1", "relative_intensity": null, "raman_active": true, "kinetic_energy": "O 100%"}, {"frequency_cm-1": 148, "symmetry": "E (⊥ c)", "relative_intensity": 54, "raman_active": true, "kinetic_energy": "Ni 40%, O 31%, Ti 17%"}, {"frequency_cm-1": 163, "symmetry": "B2", "relative_intensity": null, "raman_active": true, "kinetic_energy": "Ni 41%, Mo 31%, Ti 19%"}, {"frequency_cm-1": 174, "symmetry": "E (⊥ c)", "relative_intensity": 45, "raman_active": true, "kinetic_energy": "Ni 42%, Ti 28%, O 24%"}, {"frequency_cm-1": 202, "symmetry": "E (⊥ c)", "relative_intensity": 14, "raman_active": true, "kinetic_energy": "O 75%"}, {"frequency_cm-1": 210, "symmetry": "A2", "relative_intensity": null, "raman_active": false, "kinetic_energy": "O 100%"}, {"frequency_cm-1": 226, "symmetry": "A2", "relative_intensity": null, "raman_active": false, "kinetic_energy": "O 100%"}, {"frequency_cm-1": 236, "symmetry": "E (⊥ c)", "relative_intensity": 33, "raman_active": true, "kinetic_energy": "Ni 64%, O 34%"}, {"frequency_cm-1": 236, "symmetry": "A1 (∥ c)", "relative_intensity": 100, "raman_active": true, "kinetic_energy": "O 55%, Ti 33%", "motion": "stretches Ti–O"}, {"frequency_cm-1": 255, "symmetry": "B2", "relative_intensity": null, "raman_active": true, "kinetic_energy": "Mo 45%, Ni 37%, O 18%"}, {"frequency_cm-1": 276, "symmetry": "A1 (∥ c)", "relative_intensity": 5, "raman_active": true, "kinetic_energy": "Ni 79%"}, {"frequency_cm-1": 278, "symmetry": "E (⊥ c)", "relative_intensity": 0, "raman_active": true, "kinetic_energy": "Mo 35%, O 31%, Ti 28%"}, {"frequency_cm-1": 315, "symmetry": "E (⊥ c)", "relative_intensity": 0, "raman_active": true, "kinetic_energy": "O 94%"}, {"frequency_cm-1": 322, "symmetry": "B2", "relative_intensity": null, "raman_active": true, "kinetic_energy": "Ti 53%, O 28%, Ni 16%"}, {"frequency_cm-1": 327, "symmetry": "E (⊥ c)", "relative_intensity": 1, "raman_active": true, "kinetic_energy": "O 34%, Ti 26%, Mo 25%"}, {"frequency_cm-1": 333, "symmetry": "B1", "relative_intensity": null, "raman_active": true, "kinetic_energy": "O 100%"}, {"frequency_cm-1": 353, "symmetry": "A1 (∥ c)", "relative_intensity": 2, "raman_active": true, "kinetic_energy": "Ti 44%, Mo 44%"}, {"frequency_cm-1": 409, "symmetry": "E (⊥ c)", "relative_intensity": 0, "raman_active": true, "kinetic_energy": "O 92%"}, {"frequency_cm-1": 414, "symmetry": "B2", "relative_intensity": null, "raman_active": true, "kinetic_energy": "O 92%"}, {"frequency_cm-1": 416, "symmetry": "B1", "relative_intensity": null, "raman_active": true, "kinetic_energy": "O 100%"}, {"frequency_cm-1": 419, "symmetry": "E (⊥ c)", "relative_intensity": 8, "raman_active": true, "kinetic_energy": "O 87%", "motion": "stretches Ti–O"}, {"frequency_cm-1": 442, "symmetry": "A2", "relative_intensity": null, "raman_active": false, "kinetic_energy": "O 100%"}, {"frequency_cm-1": 457, "symmetry": "E (⊥ c)", "relative_intensity": 3, "raman_active": true, "kinetic_energy": "O 92%"}, {"frequency_cm-1": 475, "symmetry": "A1 (∥ c)", "relative_intensity": 0, "raman_active": true, "kinetic_energy": "O 97%"}, {"frequency_cm-1": 508, "symmetry": "E (⊥ c)", "relative_intensity": 17, "raman_active": true, "kinetic_energy": "O 96%", "motion": "stretches Mo–O"}, {"frequency_cm-1": 518, "symmetry": "B2", "relative_intensity": null, "raman_active": true, "kinetic_energy": "O 91%", "motion": "stretches Ti–O"}, {"frequency_cm-1": 525, "symmetry": "A1 (∥ c)", "relative_intensity": 3, "raman_active": true, "kinetic_energy": "O 99%"}, {"frequency_cm-1": 530, "symmetry": "E (⊥ c)", "relative_intensity": 49, "raman_active": true, "kinetic_energy": "O 79%", "motion": "stretches Mo–O"}, {"frequency_cm-1": 557, "symmetry": "B2", "relative_intensity": null, "raman_active": true, "kinetic_energy": "O 96%", "motion": "stretches Mo–O"}, {"frequency_cm-1": 569, "symmetry": "A1 (∥ c)", "relative_intensity": 1, "raman_active": true, "kinetic_energy": "O 98%", "motion": "stretches Mo–O"}, {"frequency_cm-1": 580, "symmetry": "E (⊥ c)", "relative_intensity": 2, "raman_active": true, "kinetic_energy": "O 93%", "motion": "stretches Mo–O"}, {"frequency_cm-1": 649, "symmetry": "B2", "relative_intensity": null, "raman_active": true, "kinetic_energy": "O 85%", "motion": "stretches Ti–O"}, {"frequency_cm-1": 680, "symmetry": "A1 (∥ c)", "relative_intensity": 4, "raman_active": true, "kinetic_energy": "O 97%", "motion": "stretches Mo–O and Ti–O"}, {"frequency_cm-1": 745, "symmetry": "B2", "relative_intensity": null, "raman_active": true, "kinetic_energy": "O 86%", "motion": "stretches Mo–O"}, {"frequency_cm-1": 828, "symmetry": "A1 (∥ c)", "relative_intensity": 1, "raman_active": true, "kinetic_energy": "O 100%", "motion": "stretches Mo–O"}, {"frequency_cm-1": 856, "symmetry": "B2", "relative_intensity": null, "raman_active": true, "kinetic_energy": "O 95%", "motion": "stretches Mo–O and Ti–O"}]}}, "structure": {"cell": {"a": 4.645, "c": 8.86}, "sites": [["Ni", "2a", 0, 0, 0], ["Ti", "2a", 0, 0, 0.3286], ["Mo", "2a", 0, 0, 0.6661], ["O", "4c", 0.189, 0.189, 0.5027], ["O", "4c", 0.2018, 0.2018, 0.82], ["O", "4c", 0.2061, 0.2061, 0.1729]], "relaxed_in": "r²SCAN+U (U = 2.4 eV on Ni, 1.4 eV on Ti and 2.7 eV on Mo)", "starting_structure": "a calculated one from the Alexandria database"}, "ground_state": {"method": "r²SCAN+U", "program": "dft", "energy_above_hull_meV_per_atom": 57, "magnetic_order": "antiferromagnetic"}, "notes_on_the_results": {"notes": ["No line or strength counts as a value, since the structure is unstable.", "The Born charges, as means over directions and each element's atoms, are 2.21 for Ni, 6.91 for Ti, 9.09 for Mo and −3.03 for O. A line's dipole needn't follow from the mean Born charges, since their principal values run from −6.18 to −1.26 for O.", "An imaginary frequency means that in r²SCAN+U the crystal would distort along that vibration. Moving the atoms along the vibration at 141i cm⁻¹ would lower the space group to Cm or Pc, or further, depending on how its components are combined."]}, "run_times": {"this_property": ["r²SCAN+U finite-difference Γ-point phonons with their ground state (36 atoms, 54 k-points, spin-polarised): 81 min on 16 vCPUs (Intel Xeon).", "r²SCAN+U single point with Berry-phase polarisation, 55 runs (36 atoms, 112 k-points, spin-polarised): 65 s to 4.9 min each on 16 vCPUs, summing to 2.5 h.", "HSE06 single point (36 atoms, 12 k-points, spin-polarised): 3.2 min on 16 vCPUs (Intel Xeon).", "HSE06 DFPT permittivity and Born charges with their ground state (36 atoms, 12 k-points, further k-points of its own for the field's response, spin-polarised): 12 min on 32 vCPUs (Intel Xeon).", "Together these used 69 vCPU-hours."]}}